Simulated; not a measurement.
{"formula": "C18H14N4OS", "space_group": "P2_1", "property": "spin–orbit splittings at the band edges", "method": {"name": "r²SCAN with spin–orbit coupling", "program": "dft", "known_error": "In our tests on 11 semiconductors with no atom heavier than tellurium, r²SCAN's split-off energies were typically 5% under the measured ones (in Carrier and Wei, arXiv:cond-mat/0403409), while its gaps are usually too narrow, and its spin splittings have had only one test against measurement (Sakano et al., arXiv:1205.3005)."}, "notes": ["The bands, and so the gap, were made self-consistent with spin–orbit coupling, with no atom moved.", "Coordinates of k are in the reciprocal axes of the conventional cell.", "The remaining notes are on the crystal's structure and ground state.", "In a crystal of molecules, the gap in r²SCAN+rVV10 was typically 35 to 45% narrower than by G₀W₀ in our tests."], "values": {"r²SCAN_gap_without_the_coupling_eV": 2.65, "r²SCAN_gap_with_the_coupling_eV": 2.65, "valence_top_at": "zone-boundary point k = (0.5, 0, 0)", "conduction_bottom_at": "Γ", "valence_spin_splitting_meV": 0, "valence_spin_splitting_coefficient_α_eV_Å": "under 0.05", "conduction_spin_splitting_meV": 0, "conduction_spin_splitting_coefficient_α_eV_Å": "under 0.05"}, "structure": {"cell": {"a": 7.966, "b": 10.164, "c": 9.803, "beta": 107.33}, "sites": [["C", "2a", 0.0097, 0, 0.2757], ["C", "2a", 0.0478, 0.6996, 0.2537], ["C", "2a", 0.1194, 0.3238, 0.0819], ["C", "2a", 0.1212, 0.6029, 0.7588], ["C", "2a", 0.1212, 0.6999, 0.6576], ["C", "2a", 0.1298, 0.4217, 0.9718], ["C", "2a", 0.1478, 0.4983, 0.3982], ["C", "2a", 0.1836, 0.6077, 0.3237], ["C", "2a", 0.2497, 0.6024, 0.8938], ["C", "2a", 0.2485, 0.7966, 0.6901], ["C", "2a", 0.2819, 0.4154, 0.47], ["C", "2a", 0.2854, 0.8256, 0.1999], ["C", "2a", 0.3335, 0.9494, 0.1396], ["C", "2a", 0.3584, 0.6324, 0.3236], ["C", "2a", 0.3811, 0.6994, 0.9231], ["C", "2a", 0.3789, 0.7956, 0.8227], ["C", "2a", 0.4544, 0.4395, 0.4678], ["C", "2a", 0.4927, 0.5467, 0.3963], ["H", "2a", -0.0032, 0.3351, 0.1096], ["H", "2a", 0.0141, 0.4827, 0.4], ["H", "2a", 0.0197, 0.6975, 0.5554], ["H", "2a", 0.1237, 0.2236, 0.0428], ["H", "2a", 0.2293, 0.3397, 0.1774], ["H", "2a", 0.2555, 0.3324, 0.53], ["H", "2a", 0.2462, 0.873, 0.6129], ["H", "2a", 0.2484, 0.9706, 0.032], ["H", "2a", 0.3267, 0.0327, 0.2085], ["H", "2a", 0.3741, 0.0679, 0.6042], ["H", "2a", 0.4686, 0.9395, 0.1374], ["H", "2a", 0.4409, 0.874, 0.4763], ["H", "2a", 0.4782, 0.8724, 0.8478], ["H", "2a", 0.481, 0.6981, 0.0261], ["O", "2a", 0.1218, 0.9818, 0.3898], ["N", "2a", 0.0005, 0.9159, 0.1589], ["N", "2a", 0.1101, 0.807, 0.1937], ["N", "2a", 0.2503, 0.511, 0.9985], ["N", "2a", 0.4044, 0.7401, 0.2581], ["S", "2a", 0.1638, 0.188, 0.7568]], "relaxed_in": "r²SCAN+rVV10", "starting_structure": "a measured one from the Crystallography Open Database"}, "ground_state": {"method": "r²SCAN+rVV10", "program": "dft", "energy_above_hull_meV_per_atom": 223, "magnetic_order": "none"}, "notes_on_the_results": {"notes": ["Without the coupling, neither edge is a threefold level that lies clear of the other bands, so no split-off energy is given.", "Spins at the valence edge: the band's two branches lie within 1 meV of each other. Near the zone-boundary point k = (0.5, 0, 0) they have no splitting that is linear in k, or one with a coefficient under 0.05 eV Å. The fit gives about 0.011, which is too small to be resolved here.", "Spins at the conduction edge: the band's two branches lie within 1 meV of each other. Near Γ they have no splitting that is linear in k, or one with a coefficient under 0.05 eV Å."]}, "run_times": {"this_property": ["r²SCAN single point, 2 runs (76 atoms): 19 s (16 k-points) and 49 s (60 k-points) on 16 vCPUs (Intel Xeon).", "r²SCAN single point with band energies, 2 runs (76 atoms, 16 k-points): 17 s (bands at 25 k-points) and 2.9 min (bands at 63 k-points) on 16 vCPUs (AMD EPYC).", "r²SCAN+SOC single point with band energies (76 atoms, 16 k-points, with a search for the band edges over many further k-points): 6.5 min on 16 vCPUs (Intel Xeon).", "Together these used 2.9 vCPU-hours."]}}